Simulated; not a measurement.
{"series": "Knocking atoms off bare Al(100), then modified (added F: 4 in the cell, or 3.1 per nm²), along the normal", "what_changes": "the kicked atoms", "about": "These values are gathered from the members' own records, and the series may have further members that aren't given here. A pair of members is compared in the methods that have both. The methods disagree on it if two put it in opposite orders, each by more than any stated margin, and it's otherwise too close to tell if one is within that margin. Signs are counted likewise. A percentage is null where the mean size is within the margin. Agreement between methods doesn't show that they're right.", "quantities": [{"quantity": "the least kick that takes it off, in eV", "methods_and_checks": ["Molecular dynamics in r²SCAN in VASP, on few k-points, with each threshold found to within 3%. Where surfaces are compared, each has one site, chosen for its few bonds to the host, and beside a foreign atom if any is. It needn't be the easiest site. A group's atoms all get the same velocity, and the threshold for a recoil of just one of them could be quite different. A sample was searched again in other functionals. Three thresholds in r²SCAN were checked against electron-beam damage. A threshold's largest part is the energy to free an atom, which was checked by 24 elements' cohesive energies, without zero-point or spin–orbit terms. In r²SCAN those are a mean of 0.36 eV (6%) off, and the differences between elements 0.51 eV (25%), of which 94% have the right sign. The three thresholds meet the marks that were set beforehand, but those differences miss theirs, of 20%, so a comparison between elemental solids is rough."], "members": [{"member": "AlF from atom 64, with 3 bonds to F", "note": "AlF₃ leaves.", "r²SCAN": 8.44}, {"member": "AlF from atom 68, with 8 bonds to Al", "note": "Al₂F₄ leaves. A weaker kick tears the group apart, so this doesn't show how strongly its leading atom is held. Its own record lists doubts.", "r²SCAN": 5.81}, {"member": "F from atom 83, with 1 bond to Al", "r²SCAN": 8.03}]}, {"quantity": "the frozen removal energy, in eV", "methods_and_checks": ["In VASP, on few k-points. The energy to take the kicked atoms far away with every atom frozen, theirs and the slab's, as single points on the r²SCAN structure. The slab and the free atoms are each neutral, and each the lowest that a few starting spins led to. The other methods start from r²SCAN's electronic states, and only rVV10 has long-range dispersion. Nothing relaxes, so it's more than a desorption energy. It can't be measured."], "members": [{"member": "AlF from atom 64, with 3 bonds to F", "r²SCAN": 5.97, "r²SCAN+rVV10": 6.13, "PBEsol": 5.52, "RPBE": 4.58}, {"member": "AlF from atom 68, with 8 bonds to Al", "note": "Its own record lists doubts.", "r²SCAN": 4.93, "r²SCAN+rVV10": 5.13, "PBEsol": 4.79, "RPBE": 3.87}, {"member": "F from atom 83, with 1 bond to Al", "r²SCAN": 7.02, "r²SCAN+rVV10": 7.03, "PBEsol": 7.24, "RPBE": 6.73}], "agreement": {"margin": 0.1, "all methods": {"on_each_member's_sign": {"agree": 3, "disagree": 0}, "on_each_pair's_order": {"agree": 3, "disagree": 0}}, "r²SCAN+rVV10 against r²SCAN": {"on_each_member's_sign": {"agree": 3, "disagree": 0}, "on_each_pair's_order": {"agree": 3, "disagree": 0}, "mean_difference": 0.123, "mean_absolute_difference_as_percent_of_the_mean_size": 2.1, "mean_absolute_difference_in_changes_between_members_as_percent_of_their_mean_size": 9.1}, "PBEsol against r²SCAN": {"on_each_member's_sign": {"agree": 3, "disagree": 0}, "on_each_pair's_order": {"agree": 3, "disagree": 0}, "mean_difference": -0.123, "mean_absolute_difference_as_percent_of_the_mean_size": 4.5, "mean_absolute_difference_in_changes_between_members_as_percent_of_their_mean_size": 32.1}, "RPBE against r²SCAN": {"on_each_member's_sign": {"agree": 3, "disagree": 0}, "on_each_pair's_order": {"agree": 3, "disagree": 0}, "mean_difference": -0.913, "mean_absolute_difference_as_percent_of_the_mean_size": 15.3, "mean_absolute_difference_in_changes_between_members_as_percent_of_their_mean_size": 52.6}}}]}